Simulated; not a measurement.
{"what": "The least recoil energy that knocks W off a surface, as in sputtering and in the ion step of plasma atomic layer etching", "surface": "bare W(110), then modified (added O: 9 in the cell, or 10.6 per nm²)", "kick": "It's given to the W atom, along the outward normal.", "series": "Other records change the material, its ending, the modifier, its coverage, the kicked atoms or the angle.", "method": "Born–Oppenheimer molecular dynamics in plane-wave PAW DFT, with r²SCAN in VASP, a cutoff of 400 eV and no dipole correction. It has a shifted 2×2 mesh, Gaussian smearing of 0.2 eV, whose free energy it follows, and the PAW files O and W.", "search": "The kicked atoms are given one common velocity, and the rest start still, at 0 K. Velocity Verlet moves them on VASP's forces, with no thermostat and a time step that keeps each move under about 0.1 Å. As bonds stretch, the electrons are solved again from spin-polarised starts, and a lower state is taken. A trial near the threshold then goes back to about where that state became the lower. The energy that it still gains is added to the outward motion of the kicked atoms and their ligands. A trial ends once the leading atom has turned back, or has come clear, with whatever it carries, by 2.5 Å more than the covalent radii's sum and at least 4 Å, or by 0.8 Å less once it's over the whole slab and pulled by under 0.2 eV/Å. One that does neither in 1.6 ps or 700 steps, or that nears the slab's next image, counts as not leaving. One that is clear counts as leaving if it has energy to spare. That is its kinetic energy along the normal, less the binding that remains and the numerical drift of the total energy, of which a hot molecule, or one with atoms that weren't kicked, is charged only its rise's share. The binding comes from the slab and the fragment calculated apart, each neutral and as it stands. Kicks are tried until one that takes it off and one that doesn't lie within 6%. That assumes that a stronger kick never does less, which can fail where the atom runs into others or can take them with it. Where that seemed likely, a weaker kick was tried too.", "limits": "This is one site and one direction, and counts only the first flight. What leaves is taken to be neutral, and the electrons stay in their lowest state that was found. Their total spin is free to change, which a real flight may be too quick for, and would then cost more. There are no vibrations, which would spread the threshold, and no spin–orbit coupling, which would lower it for a heavy open-shell atom. It isn't the ion energy at which sputtering begins, since an ion passes on only part of its energy, and that has to be turned outwards.", "check_against_measurements": "Three thresholds in r²SCAN were checked against electron-beam damage. A threshold's largest part is the energy to free an atom, which was checked by 24 elements' cohesive energies, without zero-point or spin–orbit terms. In r²SCAN those are a mean of 0.36 eV (6%) off, and the differences between elements 0.51 eV (25%), of which 94% have the right sign. The three thresholds meet the marks that were set beforehand, but those differences miss theirs, of 20%, so a comparison between elemental solids is rough. W's own cohesive energy is 8.06 eV, 9.4% under the measured one (Kittel, 2005). Its bonds to other elements weren't checked.", "slab": "W₆₀O₉, over 85 Å². The slab was cut from the bulk crystal, with 5 atomic layers. The lowest 2 are held at the bulk's places. The modified layer is the lowest, in r²SCAN+rVV10 in our DFT code, of those that learned potentials proposed after 11,849 trial structures. A plasma leaves a layer that is less ordered, and often thicker. Its lattice is r²SCAN+rVV10's, from our DFT code. Its free atoms were relaxed in r²SCAN in VASP, to a largest force of 0.04 eV/Å.", "threshold_in_r²SCAN": {"eV": 17.5, "between_eV": [17.03, 17.97], "found": "as the middle of those two kicks, to within 2.7%", "the_W_leaves_just_above_it_as": "W", "ratio_to_the_frozen_removal_energy": 1.39}, "the_kicked_atoms": {"about": "In r²SCAN, before the kick. Bonds are judged by distance, up to 1.25 times the covalent radii's sum, but none is counted between a compound's cations, and only one for an H on a non-metal. Bader's charges scatter by about 0.1 e between like atoms.", "kicked_mass_Da": 183.8, "depth_of_the_W_under_the_highest_atom_Å": 1.16, "bonds_to_the_rest_Å": {"W–W": [2.68, 2.69, 2.77, 2.77, 2.79, 2.79, 3.17, 3.17, 3.18, 3.18], "W–O": [2.03, 2.06, 2.06]}, "in_the_way": "Going straight, a kicked W would pass 1.71 Å from O 61. They're 2.06 Å apart at rest, and their covalent radii sum to 2.28. So it probably has to squeeze past, and the threshold may not be a measure of its bonds alone.", "Bader_charges_e": {"the_kicked_W": 0.91, "mean_of_the_atoms_that_hold_it": {"O": -1.01, "W": 0.4}}}, "frozen_removal_energy": {"about": "The energy to take the kicked atoms far away with every atom frozen, theirs and the slab's, as single points on the r²SCAN structure. The slab and the free atoms are each neutral, and each the lowest that a few starting spins led to. The other methods start from r²SCAN's electronic states, and only rVV10 has long-range dispersion. Nothing relaxes, so it's more than a desorption energy.", "eV": {"r²SCAN": 12.62, "r²SCAN+rVV10": 13.04, "PBEsol": 13.78, "RPBE": 11.36}, "the_methods": "agree that it costs energy", "spread_eV": 2.42, "spread_%_of_r²SCAN's": 19.1, "moments_in_r²SCAN_μB": {"free W": 6, "the slab that is left": 0.01}, "note": "That is r²SCAN's lowest state of the free atom, but the real one's has 4 unpaired electrons, by ASE's table."}, "trials_in_r²SCAN": [{"kick_eV": 17.03, "outcome": "the W turned back", "after_fs": 280, "steps_calculated": 108, "highest_rise_Å": 4.35, "gained_by_changes_of_spin_state_eV": 0.63, "drift_of_the_total_energy_%_of_the_kick": 0.1}, {"kick_eV": 17.97, "outcome": "W leaves", "after_fs": 258, "steps_calculated": 117, "highest_rise_Å": 5.86, "kinetic_energy_along_the_normal_eV": 1.77, "binding_that_remains_eV": 0.3, "spare_eV": 1.49, "gained_by_changes_of_spin_state_eV": 0.03, "drift_of_the_total_energy_%_of_the_kick": -0.1}], "the_slowest_flight_that_left": {"about": "In r²SCAN, after the kick of 17.97 eV. The rise, the kinetic energy and the pull are along the normal, for the centre of mass of the kicked atoms with any ligands that hung on them, less any that have broken away. Their moment is that within the PAW spheres, which hold only part of it.", "columns": ["fs", "rise_Å", "kinetic_energy_eV", "the_cell's_potential_energy_eV", "pull_back_eV_per_Å", "moment_μB"], "rows": [[13.65, 0.58, 15.46, 1.94, 6.09, 0.0], [25.17, 1.02, 13.49, 3.12, 2.34, 0.78], [39.76, 1.56, 12.27, 5.2, 2.87, 1.17], [52.59, 2.01, 10.75, 5.68, 3.61, 0.4], [69.16, 2.54, 9.24, 7.39, 3.54, 1.39], [86.98, 3.05, 6.39, 10.09, 5.98, 2.97], [107.4, 3.53, 4.29, 12.21, 3.12, 3.91], [132.34, 4.01, 2.99, 13.35, 2.3, 4.14], [164.15, 4.53, 2.26, 13.75, 0.83, 4.38], [198.2, 5.04, 1.96, 14.54, 0.38, 4.44], [233.77, 5.54, 1.83, 14.03, 0.17, 4.5]], "hardest_pull_eV_per_Å": 6.41, "at_a_rise_of_Å": 2.89, "as_W_comes_clear": {"angle_from_the_normal_deg": 23, "kinetic_energy_of_its_sideways_motion_eV": 0.31, "kinetic_energy_of_the_slab_eV": 1.83, "largest_move_of_an_atom_of_the_slab_Å": 1.42}}, "least_energy_of_a_particle_that_could_give_the_kick": {"about": "By the kinematics of one elastic head-on collision, from the r²SCAN threshold. They hold only for one direct hit from behind the atom, as by an electron that has crossed a thin foil, and aren't thresholds for a plasma's ions.", "an_ion_eV": {"He": 210.0, "Ne": 49.1, "Ar": 29.8, "Kr": 20.3, "Xe": 18.0}, "an_electron_keV": 815.0}, "tests_of_the_method": {"The frozen removal energy in r²SCAN on a shifted 4×4 mesh": {"eV": 12.75, "difference_eV": 0.13, "difference_%": 1.0}}, "structure": {"about": "In Å, with atoms counted from 0.", "cell": [[10.485, 0.0, 0.0], [-3.813, 8.088, 0.0], [0.0, 0.0, 24.1]], "symbols": ["W", "W", "W", "W", "W", "W", "W", "W", "W", "W", "W", "W", "W", "W", "W", "W", "W", "W", "W", "W", "W", "W", "W", "W", "W", "W", "W", "W", "W", "W", "W", "W", "W", "W", "W", "W", "W", "W", "W", "W", "W", "W", "W", "W", "W", "W", "W", "W", "W", "W", "W", "W", "W", "W", "W", "W", "W", "W", "W", "W", "O", "O", "O", "O", "O", "O", "O", "O", "O"], "positions": [[-0.477, 4.718, 2.0], [0.0, 7.414, 2.0], [1.43, 0.674, 2.0], [1.906, 3.37, 2.0], [2.383, 6.066, 2.0], [4.289, 2.022, 2.0], [4.766, 4.718, 2.0], [5.242, 7.414, 2.0], [6.672, 0.674, 2.0], [7.149, 3.37, 2.0], [-2.86, 6.066, 2.0], [-0.953, 2.022, 2.0], [0.953, 5.392, 4.235], [5.242, 0.0, 4.235], [2.86, 1.348, 4.235], [3.336, 4.044, 4.235], [3.813, 6.74, 4.235], [5.719, 2.696, 4.235], [6.196, 5.392, 4.235], [0.0, 0.0, 4.235], [8.102, 1.348, 4.235], [-1.906, 4.044, 4.235], [-1.43, 6.74, 4.235], [0.477, 2.696, 4.235], [2.385, 6.066, 6.463], [6.664, 0.687, 6.476], [4.286, 2.022, 6.463], [4.767, 4.712, 6.483], [5.24, 7.414, 6.463], [7.151, 3.37, 6.463], [-2.868, 6.079, 6.476], [1.432, 0.674, 6.463], [-0.952, 2.016, 6.483], [-0.479, 4.718, 6.463], [0.001, 7.408, 6.483], [1.898, 3.383, 6.476], [3.801, 6.767, 8.691], [8.094, 1.372, 8.713], [5.709, 2.723, 8.749], [6.186, 5.416, 8.707], [-0.01, 0.027, 8.749], [-1.918, 4.071, 8.691], [-1.438, 6.764, 8.713], [2.848, 1.375, 8.691], [0.466, 2.72, 8.707], [0.943, 5.419, 8.749], [5.232, 0.025, 8.707], [3.328, 4.068, 8.713], [5.219, 7.479, 10.914], [-1.043, 2.21, 10.946], [7.108, 3.433, 10.908], [-2.862, 6.067, 10.979], [1.389, 0.737, 10.908], [-0.5, 4.783, 10.914], [-0.09, 7.602, 10.946], [4.266, 2.087, 10.914], [1.904, 3.371, 10.979], [2.342, 6.129, 10.908], [6.67, 0.675, 10.979], [4.676, 4.906, 10.946], [0.685, 2.177, 12.134], [6.404, 4.873, 12.134], [5.451, -0.519, 12.134], [-2.113, 0.856, 12.134], [-1.16, 6.248, 12.134], [0.23, -0.485, 12.089], [3.606, 3.552, 12.134], [1.184, 4.906, 12.089], [5.949, 2.211, 12.089]], "held_atoms": [0, 1, 2, 3, 4, 5, 6, 7, 8, 9, 10, 11, 12, 13, 14, 15, 16, 17, 18, 19, 20, 21, 22, 23], "kicked_atoms": [51], "direction_of_the_kick": [0, 0, 1], "moves_of_over_0.2_Å_by_the_end_of_the_trial_at_17.97_eV": {"W 48": [0.08, -0.18, 0.04], "W 49": [-0.05, 0.2, 0.15], "W 50": [-0.26, 0.23, 0.68], "W 51": [0.36, -0.99, 5.86], "W 53": [0.14, 0.3, 0.37], "W 59": [-0.17, -0.09, -0.11], "O 61": [1.13, -0.35, 0.79], "O 64": [0.37, 0.24, 0.34], "O 68": [-0.1, -0.02, 0.19]}}, "run_times": ["r²SCAN relaxation in VASP (69 atoms): 724 s on 32 vCPUs (Intel Xeon).", "single point in VASP (r²SCAN), 5 runs (68 to 69 atoms): 256 to 813 s each on 32 vCPUs (AMD EPYC).", "single points of a free atom or molecule in VASP, in several spin states (r²SCAN) (1 atoms): 588 s on 16 vCPUs (AMD EPYC).", "a leg of a r²SCAN trajectory in VASP, 19 runs (69 atoms): 2,377 to 9,200 s each on 32 vCPUs (AMD EPYC, Intel Xeon).", "single points in VASP (r²SCAN, r²SCAN+rVV10, PBEsol, RPBE), 2 runs (68 to 69 atoms): 451 to 520 s each on 32 vCPUs (AMD EPYC).", "single points of a free atom or molecule in VASP, in several spin states (r²SCAN, r²SCAN+rVV10, PBEsol, RPBE) (1 atoms): 1,094 s on 16 vCPUs (AMD EPYC).", "r²SCAN single point in VASP, with Bader's charges by critic2 (69 atoms): 244 s on 32 vCPUs (Intel Xeon)."]}